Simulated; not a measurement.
{"fragment": "cyclo[CH2CH2CH2CH2CHCH]", "formula": "C6H10", "face": "RuAl(100)", "about": "Part of a network of reactions for the thermal atomic layer deposition of RuAl on itself. The slab was cut from the crystal at rev-vdW-DF2's lattice (a = 2.993 Å), and is 8.8 Å thick, with its lowest 57% of atoms held and Al outermost. In rev-vdW-DF2 it had the lowest surface energy of 8 endings of 5 low-index faces that aren't polar, each in its smallest cell, at chemical potentials midway between those of the film's equilibria with its two neighbouring solids. In rev-vdW-DF2's tests of this slab with Cl, CO and an adatom, a finer k-mesh than the energies' moved an energy of adsorption by up to 0.02 eV (0.9%), a wider cell (where the site was the same) by 0.02 eV (0.9%), and more held layers by 0.02 eV (1.2%), where the percentages are of those energies' mean size.", "method": "Plane-wave PAW DFT. rev-vdW-DF2 made the structures and vibrations, from starts that learned potentials proposed, and r²SCAN+rVV10, optB88-vdW and RPBE are single points on those structures. optB88-vdW is close kin to rev-vdW-DF2, so their agreement shows little, and RPBE has no dispersion, so it binds large fragments too weakly. A star marks what is adsorbed. Each fragment is alone in its cell on a clean face, where a film that grows is crowded and rough. Energies are electronic, with no zero-point energy unless they say so. The slab is Al48Ru36, with its lowest 48 atoms held, in a cell of 1.07 nm² by 27.5 Å, with a dipole correction. Its k-mesh is 2×2 shifted for structures and 3×3 for energies, which are extrapolated from a Gaussian smearing of 0.2 eV. Each energy had a search for lower electronic states. rev-vdW-DF2's also tested for a magnet, and the other methods have spin only where it found one. Free molecules and solids were relaxed in rev-vdW-DF2 too, in cells and meshes of their own, and each method has one cutoff for them and the slab. Atoms count as bonded within 1.22 times the sum of their covalent radii plus 0.1 Å, and hollows of different stacking aren't told apart. Wavenumbers are with the slab held still, so by the reduced mass the stretch of a bond to one of its atoms is too low, by up to about half where that atom is much the lighter.", "search": "The learned potential PET-MAD relaxed 112 starts, which were made by docking it at random sites. It then tried 96 changes to the lowest. Another learned potential relaxed 144 more starts. DFT relaxed 5 of the proposed structures.", "known_errors": ["Against 9 binding energies of H, O and small molecules on Ru, Rh and Ir, derived from measurements, the mean absolute error was 0.33 eV (29% of the mean size) in rev-vdW-DF2, 0.49 (43%) in r²SCAN+rVV10, 0.33 (29%) in optB88-vdW and 0.29 (25%) in RPBE. In rev-vdW-DF2, all of them were too strong. RPBE's error is mostly that of NH₃ and two alkanes, which it binds too weakly or not at all. In rev-vdW-DF2, 7 differences between them of over 0.2 eV (0.61 on average) were 25% off, and 100% had the right sign. So rev-vdW-DF2 missed our pass mark (0.2 eV and 25%, with differences under 50% off and 85% right in sign). Trends between faces are barely tested. No measured case had a halogen, a precursor or a large ligand, or was on Mo or a compound.", "A random 75 early fragments were searched again, about three times as hard and from another seed. In rev-vdW-DF2 that found a state over 0.1 eV lower (3% of a mean formation energy) in 6 of them, by at most 0.8 eV. The larger ones among them had had about 50 to 65 starts on PET-MAD, where later ones have 112."], "adsorption_energy_eV": {"reaction": "cyclo[CH2CH2CH2CH2CHCH](g) → cyclo[CH2CH2CH2CH2CHCH]*", "rev-vdW-DF2": -0.84, "r²SCAN+rVV10": -0.68, "optB88-vdW": -0.95, "RPBE": 0.05, "range": "1.00 eV, 159% of their mean size (0.27 eV without RPBE)", "signs": "differ, but only by RPBE's"}, "formation_energy_eV": {"reaction": "6 CH4(g) → cyclo[CH2CH2CH2CH2CHCH]* + 7 H2(g)", "rev-vdW-DF2": 4.38, "r²SCAN+rVV10": 5.23, "optB88-vdW": 4.26, "RPBE": 6.08, "range": "1.82 eV, 36% of their mean size (0.97 eV without RPBE)", "signs": "agree"}, "desorption": {"about": "Whole, by detailed balance with an ideal gas, assuming that every collision sticks with no barrier, on 15 sites a nm². It may react sooner. The adsorbate's atoms vibrate harmonically on a rigid slab, with imaginary modes and those under 50 cm⁻¹ raised to that, which understates the entropy of what is loosely bound.", "°C": [200, 300, 400], "rev-vdW-DF2_zero_point_change_on_adsorbing_eV": -0.05, "free_energy_of_adsorption_at_10_Pa_eV": {"rev-vdW-DF2": [0.44, 0.71, 0.98], "r²SCAN+rVV10": [0.6, 0.87, 1.14], "optB88-vdW": [0.33, 0.6, 0.87]}, "log10_rate_constant_per_s": {"rev-vdW-DF2": [8.6, 10.1, 11.2], "r²SCAN+rVV10": [10.3, 11.6, 12.4], "optB88-vdW": [7.5, 9.2, 10.4], "range": [2.8, 2.4, 2.0]}, "unbound_at_this_structure_or_too_weakly_bound_for_a_rate_in": ["RPBE"]}, "in_rev-vdW-DF2": {"bonded": "C to 1 Al (×2)", "bonds_to_the_slab_Å": {"C1–Al(s)": [2.06], "C3–Al(s)": [2.05]}, "own_bonds_Å": {"C1–C3": 1.56, "C3–C5": 1.54, "C5–C8": 1.53, "C8–C11": 1.53, "C1–C14": 1.53, "C11–C14": 1.53}, "bader_charge_e": -1.47, "bader_charges_e": {"C1": -0.58, "C3": -0.59, "C5": 0.05, "C8": 0.05, "C11": 0.05, "C14": 0.04}, "work_function_eV": {"clean": 3.36, "with_it": 3.73}, "largest_move_of_a_slab_atom_Å": 0.28, "wavenumbers_cm-1": "53 69 110 140 200 227 338 361 426 458 520 612 756 794 835 846 878 930 936 996 1016 1028 1066 1077 1106 1138 1220 1236 1237 1260 1281 1303 1313 1324 1355 1416 1423 1436 2580 2806 2815 2848 2854 2894 2907 2940 2948 2957", "poses_and_their_eV_above_it_on_the_structures_mesh": [["C to 1 Al (×2)", 0.0], ["C to 1 Al (×2)", 0.03], ["C to 1 Al (×2)", 0.06], ["no bond to the slab", 0.24]], "structure_Å": "C1 0.00 0.00 2.22; H2 0.30 -0.86 2.86; C3 1.14 1.07 2.18; H4 2.09 0.50 2.23; C5 1.13 2.05 3.36; H6 1.85 2.87 3.18; H7 1.47 1.55 4.29; C8 -0.25 2.62 3.64; H9 -0.62 3.18 2.75; H10 -0.22 3.36 4.46; C11 -1.23 1.49 3.96; H12 -0.86 0.94 4.84; H13 -2.23 1.88 4.21; C14 -1.33 0.53 2.77; H15 -1.87 1.13 1.98; H16 -2.00 -0.32 3.00; Al(s) -0.23 -0.65 0.28; Al(s) 1.34 1.76 0.27"}, "run_times": ["a search for a fragment's poses with the learned potential PET-MAD (100 atoms): 560 s on 16 vCPUs (AMD EPYC).", "relaxations with a learned potential, and not DFT (100 atoms): 26 s on one shared H100.", "rev-vdW-DF2 relaxation of a slab, 6 runs (84 to 100 atoms): 28 to 302 s each on 16 vCPUs (AMD EPYC).", "rev-vdW-DF2 single point on a slab, with a search for lower electronic states, 3 runs (84 to 100 atoms): 16 to 283 s each on 16 vCPUs (AMD EPYC).", "r²SCAN+rVV10 single point on a slab, with a search for lower electronic states, 2 runs (84 to 100 atoms): 105 to 166 s each on 16 vCPUs (AMD EPYC).", "optB88-vdW single point on a slab, with a search for lower electronic states, 2 runs (84 to 100 atoms): 30 to 48 s each on 16 vCPUs (AMD EPYC).", "RPBE single point on a slab, with a search for lower electronic states, 2 runs (84 to 100 atoms): 25 to 38 s each on 16 vCPUs (AMD EPYC).", "rev-vdW-DF2 force constants of an adsorbate by finite differences in the DFT code, 3 runs (100 atoms): 536 to 595 s each on 16 vCPUs (AMD EPYC)."]}